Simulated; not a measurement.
{"formula": "Sr3Ca7Ga4", "space_group": "C2/m", "property": "relaxed structure and formation energy", "method": {"name": "r²SCAN", "program": "dft", "known_error": "On alloys and other crystals with few anions or none in our tests, it missed measured formation enthalpies by 0.05 eV per atom and volumes by 1.5% on average. Its competing phases and elements may have used any of our builds. Put on one zero, their energies agreed within 0.13 meV per atom in nine of ten, but about one magnetic run in fifty ended in another state."}, "notes": ["A learned potential took the relaxation's first steps, and DFT finished it. No distortion of lower symmetry was looked for, except any that an order of spins or orbitals brings, so the crystal may be unstable against one.", "The hull is built from a list of measured and predicted phases of these elements, in the same method. Most of those were relaxed by a learned potential and then loosely by DFT, which in a few left the potential's cell as it was.", "The states at the Fermi level are averaged over about 0.1 eV.", "A label such as Sr1 counts that element's sites, in the structure's order.", "The formation energy is relative to fcc Sr (ferromagnetic in r²SCAN, unlike the real metal; the moments lower that metal by about 8 meV per Sr atom), fcc Ca and α-Ga.", "Our list of phases has no other structure of this formula, so none was compared."], "caution": "Some of these results are doubtful; see the notes after them.", "values": {"formation_energy_eV_per_atom": -0.286, "energy_above_hull_meV_per_atom": 59, "cohesive_energy_eV_per_atom": 2.52, "band_gap_eV": 0.0, "states_at_fermi_level_per_eV_per_atom": 0.54, "unenhanced_sommerfeld_coefficient_mJ_per_K2_per_mol_of_atoms": 1.28, "density_g_per_cm3": 2.9, "volume_Å3_per_atom": 33.69, "magnetic_order": "ferrimagnetic", "kind_of_order_is_decided_in_this_method": true, "net_moment_μB_per_formula_unit": 0.06, "dimensions_of_bonding": 3, "is_polar": false, "nearest_neighbours_Å": {"Ca–Ga": 3.09, "Sr–Ga": 3.46}, "neighbours": {"Sr1": "6 Ga (2 at 3.56 and 4 at 3.96 Å) and 10 Ca (2 at 3.97, 4 at 4.17 and 4 at 4.25 Å)", "Sr2": "4 Ga (2 at 3.46 and 2 at 3.85 Å) and 10 Ca at 3.61 to 4.34 Å", "Ca1": "2 Ga at 3.20 Å (180° apart), 4 Sr at 3.89 Å and 6 Ca (4 at 3.90 and 2 at 3.91 Å) [distorted cuboctahedron]", "Ca2": "3 Ga (1 at 3.09 and 2 at 3.17 Å), 5 Ca (2 at 3.50, 2 at 3.55 and 1 at 3.91 Å) and 2 Sr at 3.63 and 3.97 Å [1 more Ga at 3.94 Å]", "Ca3": "4 Ga (1 at 3.09, 1 at 3.11 and 2 at 3.34 Å), 3 Ca (1 at 3.38 and 2 at 3.76 Å) and 5 Sr (2 at 3.61, 1 at 3.94 and 2 at 4.25 Å)", "Ca4": "3 Ga at 3.10 Å, 5 Ca (1 at 3.38, 2 at 3.50 and 2 at 3.90 Å) and 4 Sr (1 at 3.90, 2 at 4.17 and 1 at 4.22 Å)", "Ga1": "6 Ca at 3.10 to 3.34 Å and 3 Sr (1 at 3.56 and 2 at 3.85 Å)", "Ga2": "5 Ca (2 at 3.09, 1 at 3.10 and 2 at 3.17 Å) and 4 Sr (2 at 3.46 and 2 at 3.96 Å)"}, "lowest_mixture_of_other_formulas": [{"formula": "Ca28Ga11", "space_group": "Imm2", "share_of_atoms": 0.696, "formation_energy_eV_per_atom": -0.362, "structure_is_from": "the Materials Project"}, {"formula": "Sr8Ga7", "space_group": "P2_13", "share_of_atoms": 0.191, "formation_energy_eV_per_atom": -0.481, "structure_is_from": "the Materials Project"}, {"formula": "Sr", "share_of_atoms": 0.112}], "energy_above_that_mixture_meV_per_atom": 59}, "structure": {"cell": {"a": 18.475, "b": 5.265, "c": 12.217, "beta": 127.47}, "sites": [["Sr", "2a", 0, 0, 0], ["Sr", "4i", 0.307, 0, 0.2885], ["Ca", "2c", 0, 0, 0.5], ["Ca", "4i", 0.1698, 0, 0.4097], ["Ca", "4i", 0.3063, 0, 0.9649], ["Ca", "4i", 0.4869, 0, 0.7232], ["Ga", "4i", 0.0983, 0, 0.824], ["Ga", "4i", 0.3197, 0, 0.7248]], "relaxed_in": "r²SCAN", "before_relaxation": {"source": "a calculated one from the Alexandria database", "space_group": "C2/m", "cell": {"a": 18.826, "b": 5.149, "c": 12.095, "beta": 125.36}, "sites": [["Sr", "2a", 0, 0, 0], ["Sr", "4i", 0.3084, 0, 0.2933], ["Ca", "2c", 0, 0, 0.5], ["Ca", "4i", 0.1696, 0, 0.4174], ["Ca", "4i", 0.3092, 0, 0.9676], ["Ca", "4i", 0.4916, 0, 0.7256], ["Ga", "4i", 0.1065, 0, 0.8261], ["Ga", "4i", 0.3264, 0, 0.7276]]}}, "notes_on_the_results": {"notes": ["DFT often gives a metal weak moments that the real one lacks, so this one's may not be real."]}, "run_times": {"relaxation_and_ground_state": ["The learned potential PET-MAD, first guess at the structure, which DFT may not use (14 atoms): 9 s on 4 vCPUs (AMD EPYC).", "r²SCAN single point, 2 runs (14 atoms): 16 s (81 k-points, light settings) and 56 s (24 k-points, spin-polarised) on 4 vCPUs.", "r²SCAN single point, 14 runs (spin-polarised): from 14 s to 91 s (both of those: 14 atoms, 81 k-points, light settings) on 16 vCPUs (AMD EPYC), summing to 10 min.", "r²SCAN relaxation, 2 runs (spin-polarised): 57 s (14 atoms, 81 k-points, 6 steps) and 1.9 min (28 atoms, 48 k-points, 4 steps) on 16 vCPUs (AMD EPYC).", "r²SCAN single point with band energies (14 atoms, 192 k-points, bands at 138 k-points, spin-polarised): 63 s on 16 vCPUs (AMD EPYC).", "Together these used 3.8 vCPU-hours."]}}